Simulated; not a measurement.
{"formula": "LuPb3", "space_group": "Pm-3m", "property": "orbital make-up of the electronic states", "method": {"name": "r²SCAN, with Löwdin's projections of the states", "program": "our DFT code", "known_error": "In our tests on 61 crystals, our DFT code and VASP agreed within 0.05 eV on a centre and 1 point on a share nine times in ten, but another choice of orbitals often changes a share by 10 to 60% of itself, and typically moves a centre by 0.1 eV, or by 0.3 for an early metal's d and 0.7 for a metal's p."}, "notes": ["Our DFT code projects the states on free atoms' orbitals, made orthogonal by Löwdin's method, and our own script averages over energy, so counts and shares are approximate.", "A shell's centre is the mean energy of the middle 80% of its filled states, over all its element's atoms, and its marks are the means around their 10% and 90% points. Its count includes its share of the bonds, so a formally empty shell has one too.", "Energies are from the Fermi level, and states are counted down to −12 eV, or −17 for Lu 5d, Pb 6s and Pb 6p. A shell may have gaps between its marks, so its centre is a mean and needn't be a level. Weight in a distant band can pull a mark far out, and the centre too.", "Densities of states are of both spins, and are converged to about 5%, except beside narrow peaks and in dips. Those at the Fermi level are averaged over about 0.1 eV, so beside a steep edge they take in its tail.", "The rest of the states lies in shells that aren't named, such as most elements' outer s, or in no orbital, as between the atoms. Most metals' empty p shells aren't projected on, so their neighbours' counts and shares take in part of that weight.", "The d shell of Lu is wide enough to take in part of the neighbours' states, so its weight in the filled states and at the Fermi level can be too high.", "r²SCAN puts Lu's filled 4f levels too high, so their centre is too shallow.", "These states are calculated without spin–orbit coupling, which would split Lu 4f and Pb 6p.", "The remaining notes are on the crystal's structure and ground state.", "The measured crystal that matches it was made under high pressure, and may be only metastable at normal pressure."], "structure": {"cell": {"a": 4.826}, "sites": [["Lu", "1a", 0, 0, 0], ["Pb", "3c", 0, 0.5, 0.5]], "relaxed_in": "r²SCAN", "starting_structure": "a measured one from the Crystallography Open Database"}, "values": {"filled_shells": {"Lu 5d": {"electrons_per_atom": 2.0, "centre_eV": -2.8, "lower_mark_eV": -8.9, "upper_mark_eV": -0.3}, "Lu 4f": {"electrons_per_atom": 14.0, "centre_eV": -6.29, "lower_mark_eV": -6.3, "upper_mark_eV": -6.3}, "Pb 6s": {"electrons_per_atom": 1.7, "centre_eV": -8.49, "lower_mark_eV": -10.9, "upper_mark_eV": -3.5}, "Pb 6p": {"electrons_per_atom": 2.4, "centre_eV": -2.94, "lower_mark_eV": -8.1, "upper_mark_eV": -0.7}}, "states_at_the_fermi_level_per_eV_per_atom": 0.62, "mean_states_per_eV_per_atom_in_ranges_from_the_fermi_level": {"−1.5 to 0 eV": 0.45, "−0.3 to 0 eV": 0.71, "0 to 0.3 eV": 0.44, "0 to 1.5 eV": 0.59}, "shares_at_the_fermi_level_percent": {"Pb 6p": 57, "Lu 5d": 27, "Pb 6s": 10, "the rest": 6}, "states_at_the_fermi_level_per_eV_per_atom_of_its_element": {"Lu 5d": 0.67, "Lu 4f": 0.002, "Pb 6s": 0.083, "Pb 6p": 0.47}}, "ground_state": {"method": "r²SCAN", "program": "our DFT code", "energy_above_hull_meV_per_atom": 42, "magnetic_order": "none"}, "notes_on_the_results": {"notes": ["Within 1.5 eV of the Fermi level the density of states, per eV and atom and averaged over about 0.1 eV, is highest (0.80) at +0.60 eV. Within 1.5 eV of the Fermi level it is lowest (0.15) at −0.55 eV."]}, "run_times": {"this_property": ["Our DFT code, r²SCAN single point with density of states (4 atoms, 8×8×8 k-mesh, 14×14×14 k-mesh for the density of states): 13 s on 4 vCPUs (AMD EPYC)."]}}